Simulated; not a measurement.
{"formula": "AuSn2Te", "space_group": "R-3m", "property": "electric field gradients and quadrupole couplings", "method": {"name": "r²SCAN+rVV10", "program": "dft", "known_error": "These runs use's own PAW data, which differ from the ground state's."}, "notes": ["The gradients are for atoms at rest. Vzz is the tensor's principal value of largest size. A coupling is the size of eQVzz/h, for the isotope's tabulated quadrupole moment Q (Stone, IAEA, INDC(NDS)-0833, 2021).", "Spin–orbit coupling is left out, which can move the gradients at and beside Au, Sn and Te. In our tests it moved some heavy elements' by next to nothing, and Bi's in Bi₂Se₃ by over half."], "caution": "Some of these results are doubtful; see the notes after them.", "values": {"sites": {"Au": {"Vzz_1e21_V_per_m2": 1.99, "asymmetry": 0.0, "Vzz_axis": "along c", "isotope": "197Au", "quadrupole_coupling_size_MHz": 26.3, "highest_NQR_line_MHz": 13.1}, "Sn": {"Vzz_1e21_V_per_m2": 3.55, "asymmetry": 0.0}, "Te": {"Vzz_1e21_V_per_m2": 3.47, "asymmetry": 0.0}}}, "structure": {"cell": {"a": 4.178, "c": 20.769}, "sites": [["Au", "3a", 0, 0, 0], ["Sn", "6c", 0, 0, 0.2626], ["Te", "3b", 0, 0, 0.5]], "relaxed_in": "r²SCAN+rVV10", "starting_structure": "a calculated one from the Alexandria database"}, "ground_state": {"method": "r²SCAN+rVV10", "program": "dft", "energy_above_hull_meV_per_atom": 46, "magnetic_order": "none"}, "notes_on_the_results": {"notes": ["At Au, a coarser mesh of k-points changes the gradient by 14%.", "By Löwdin's projections in the DFT code, Au's d orbitals hold 9.62 electrons, and dxy + dx²−y² − (dxz + dyz)/2 − dz² is −0.02, with z along the axis of Vzz. These counts move charge from anions to cations, so they compare only between sites with like neighbours, and to about 0.03 electron. A positive imbalance makes Vzz more positive, but uneven p orbitals, which aren't counted, often outweigh it.", "The gradient at Au is less sure than the known error says. Those of linear gold(I) were 11 to 38% too small, and those of square-planar gold(III) up to 1.9 mm/s off, most of all where the measured one is near zero.", "At Sn and Te, a coarser mesh of k-points may change the gradient by up to a quarter, or by 0.04 × 10²¹ V/m² where it is small."]}, "run_times": {"this_property": ["r²SCAN+rVV10 single point with electric field gradients (4 atoms, 10,800 k-points): 92 s on 4 vCPUs (Intel Xeon).", "r²SCAN+rVV10 single point with electric field gradients on a coarser k-mesh as a check (4 atoms, 4,000 k-points): 49 s on 4 vCPUs (Intel Xeon).", "r²SCAN+rVV10 single point (4 atoms, 2,048 k-points): 26 s on 4 vCPUs (AMD EPYC).", "Together these used 11 vCPU-minutes."]}}